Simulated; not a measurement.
{"formula": "CsCrCl3", "space_group": "C2/c", "property": "magnetocrystalline anisotropy and orbital moments", "method": {"name": "r²SCAN with spin–orbit coupling, in the projected form, by second variation, without the spins' canting", "program": "dft", "known_error": "Our tests hardly cover such a crystal, and so don't give its error. r²SCAN has no unique form for spins that can tilt. On 60 random magnets with small cells, in the DFT code but with older PAW data and coarser k-meshes, the spin–orbit part in its multicollinear form, which we trust less, differed from the projected form's by a median of 21%, and had the other sign for 6."}, "notes": ["An element's sites are numbered as they come in the structure.", "The remaining notes are on the crystal's structure and ground state.", "In our tests on five chlorides and bromides, the gap in r²SCAN with a U was up to 1.5 eV too narrow.", "r²SCAN+U+rVV10 can choose the wrong magnetic order, or give one to a crystal that really has none.", "With a U, an order of the d orbitals can distort a crystal far more than it really does."], "caution": "Some of these results are doubtful; see the notes after them.", "structure": {"cell": {"a": 7.249, "b": 12.278, "c": 6.157, "beta": 92.73}, "sites": [["Cs", "4e", 0, 0.3366, 0.25], ["Cr", "4a", 0, 0, 0], ["Cl", "4e", 0, 0.8464, 0.25], ["Cl", "8f", 0.2431, 0.0841, 0.218]], "relaxed_in": "r²SCAN+U+rVV10 (U = 1 eV on Cr)", "starting_structure": "a calculated one from the Materials Project"}, "values": {"anisotropy_constant_MJ_per_m3": 0.18, "anisotropy_energy_meV_per_magnetic_atom": 0.16, "easy_axis": "[1 0 −0.79]", "hard_axis": "[0.59 0 1]", "direction_is_clear_of_the_known_error": null, "orbital_moments_μB": {"spins along [1 0 −0.79]": {"Cr": -0.023}, "spins along b": {"Cr": -0.013}}}, "ground_state": {"method": "r²SCAN+U+rVV10", "program": "dft", "energy_above_hull_meV_per_atom": 0, "magnetic_order": "antiferromagnetic"}, "notes_on_the_results": {"notes": ["In the calculated order, spins are opposed in all of the Cr–Cr pairs at 3.08 Å. The real crystal's pattern can be another.", "These values may be far off, even in sign, since it is an insulator whose Cr has 4 of one spin's d orbitals, and none of the other's, over 80% full.", "Spin–orbit coupling is added to the collinear state by second variation. In r²SCAN the spin moments within atomic spheres are Cr ±3.39, Cl2 ±0.03 μB. This calculation leaves out the U, so its moments and gap differ from the ground state's. Without spin–orbit coupling, and on a rough k-mesh, the gap is about 1.2 eV.", "The easiest direction comes out as [1 0 −0.79]. Spins along b cost 0.157 meV per magnetic atom more, and along [0.59 0 1], the hardest, 0.329. The barrier between the first two is K = 0.183 MJ/m³. In our tests on insulators semilocal functionals have missed by as much as this K, so which direction is easiest is in some doubt.", "In meV per magnetic atom, the energy along b less that along [1 0 −0.79] is made of +0.178 from spin–orbit coupling in second variation and −0.021 from the dipolar fields between the atoms (without a sample's shape). Half the change in each element's spin–orbit energy is Cs +0.000, Cr +0.195, Cl −0.016. That splits what two elements cause together equally between them, and would add up to the first part if second order were exact.", "Orbital moments are means over a site's atoms, projected on orthogonalised (Löwdin) atomic orbitals, in second variation, and positive where parallel to the atom's spin.", "The dipolar part is summed over the spin density of the run without spin–orbit coupling. It leaves out each atom's field on itself, taking an atom to be all the points that lie nearest to it. With touching spheres as the atoms, it would be −0.018 meV per magnetic atom, in place of −0.021.", "In its projected form, r²SCAN sees the spin density only along the direction that is being tested, so a tilt of the spins away from that direction has no exchange field. Symmetry lets the spins cant when they lie along some of these directions. The projected form leaves out the energy of that canting, which can exceed the whole anisotropy, and reverse its sign. Second variation in the multicollinear form, which includes canting but can also give an ion a false anisotropy, above all one of spin ½, would make the whole energy along b less that along [1 0 −0.79] +0.145 meV per magnetic atom, in place of +0.157.", "The finest k-mesh has 144 points, with a smearing of 0.05 eV. The directions are compared by their free energies at that smearing. The PAW data and the cutoff, of 528 eV, are the defaults of the DFT code.", "The anisotropy is for 0 K, and includes the dipolar energy. We haven't tested the orbital moments against measurements. The anisotropy belongs to the distorted crystal, and can be quite different in space group C2/m, with which the relaxation began.", "The remaining notes are on the crystal's structure and ground state.", "The crystal's relaxation began in space group C2/m with 10 atoms in the primitive cell, and didn't keep that symmetry."]}, "run_times": {"this_property": ["r²SCAN single point (20 atoms, 18 k-points, spin-polarised): 16 s on 8 vCPUs (Intel Xeon).", "NumPy and SciPy, dipolar sum over the spin density: 11 s on 8 vCPUs (Intel Xeon).", "r²SCAN single point with force-theorem magnetic anisotropy, continued from the converged state, 3 runs (20 atoms, 18 k-points, spin-polarised): from 81 s to 6.2 min (144-point k-mesh for the non-self-consistent bands) on 8 vCPUs (Intel Xeon), summing to 12 min.", "Together these used 1.7 vCPU-hours."]}}